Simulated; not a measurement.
{"formula": "V2Ni8Pt", "space_group": "C2/m", "property": "orbital make-up of the electronic states", "method": {"name": "r²SCAN, with Löwdin's projections of the states", "program": "our DFT code", "known_error": "In our tests on 61 crystals, our DFT code and VASP agreed within 0.05 eV on a centre and 1 point on a share nine times in ten, but another choice of orbitals often changes a share by 10 to 60% of itself, and typically moves a centre by 0.1 eV, or by 0.3 for an early metal's d and 0.7 for a metal's p."}, "notes": ["Our DFT code projects the states on free atoms' orbitals, made orthogonal by Löwdin's method, and our own script averages over energy, so counts and shares are approximate.", "A shell's centre is the mean energy of the middle 80% of its filled states, over all its element's atoms, and its marks are the means around their 10% and 90% points. Its count includes its share of the bonds, so a formally empty shell has one too.", "Energies are from the Fermi level, and states are counted down to −12 eV, or −17 for V 3d. A shell may have gaps between its marks, so its centre is a mean and needn't be a level. Weight in a distant band can pull a mark far out, and the centre too.", "Densities of states are of both spins, and are converged to about 5%, except beside narrow peaks and in dips. Those at the Fermi level are averaged over about 0.1 eV, so beside a steep edge they take in its tail.", "The rest of the states lies in shells that aren't named, such as most elements' outer s, or in no orbital, as between the atoms. Most metals' empty p shells aren't projected on, so their neighbours' counts and shares take in part of that weight.", "These states are calculated without spin–orbit coupling, which would split Pt 5d."], "caution": "The crystal's structure or ground state is in some doubt; see the notes after the results.", "structure": {"cell": {"a": 12.864, "b": 3.551, "c": 5.632, "beta": 105.34}, "sites": [["V", "4i", 0.3566, 0, 0.8065], ["Ni", "4i", 0.0901, 0, 0.4588], ["Ni", "4i", 0.1843, 0, 0.9056], ["Ni", "4i", 0.2698, 0, 0.3657], ["Ni", "4i", 0.4509, 0, 0.275], ["Pt", "2a", 0, 0, 0]], "relaxed_in": "r²SCAN", "starting_structure": "a calculated one from the Alexandria database"}, "values": {"filled_shells": {"V 3d": {"electrons_per_atom": 3.9, "centre_eV": -2.58, "lower_mark_eV": -5.3, "upper_mark_eV": -0.4}, "Ni 3d": {"electrons_per_atom": 8.8, "centre_eV": -2.16, "lower_mark_eV": -4.0, "upper_mark_eV": -0.7}, "Pt 5d": {"electrons_per_atom": 8.9, "centre_eV": -4.65, "lower_mark_eV": -6.0, "upper_mark_eV": -1.5}}, "states_at_the_fermi_level_per_eV_per_atom": 0.95, "mean_states_per_eV_per_atom_in_ranges_from_the_fermi_level": {"−1.5 to 0 eV": 1.62, "−0.3 to 0 eV": 0.99, "0 to 0.3 eV": 0.95, "0 to 1.5 eV": 1.01}, "shares_at_the_fermi_level_percent": {"Ni 3d": 67, "V 3d": 20, "Pt 5d": 4, "the rest": 9}, "states_at_the_fermi_level_per_eV_per_atom_of_its_element": {"V 3d": 1.02, "Ni 3d": 0.88, "Pt 5d": 0.43}}, "ground_state": {"method": "r²SCAN", "program": "our DFT code", "energy_above_hull_meV_per_atom": 43, "magnetic_order": "ferromagnetic", "kind_of_order_is_decided_in_this_method": false}, "notes_on_the_results": {"notes": ["Within 1.5 eV of the Fermi level the density of states, per eV and atom and averaged over about 0.1 eV, is highest (2.21) at the lower end of that range. Within 1.5 eV of the Fermi level it is lowest (0.52) at the upper end of that range.", "The remaining notes are on the crystal's structure and ground state.", "The magnetic order is undecided, since the lowest states are too close to rank with confidence. DFT often gives a metal weak moments that the real one lacks, so this one's may not be real."]}, "run_times": {"this_property": ["Our DFT code, r²SCAN single point with density of states (11 atoms, 700 k-points, 4,332-point k-mesh for the density of states, spin-polarised): 3.8 min on 16 vCPUs (AMD EPYC)."]}}